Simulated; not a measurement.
{"formula": "Cs2SnI6", "space_group": "Fm-3m", "property": "the optical frequencies, with the atoms that move in each", "method": {"name": "lattice dynamics at Γ, starting from the crystal as relaxed in r²SCAN", "program": "our DFT code", "run_in": "r²SCAN", "as_run": ["Our DFT code calculated the vibrations at Γ by perturbation theory in r²SCAN, for the relaxed crystal."], "in_general": "The harmonic frequencies at the zone centre of the primitive cell are calculated in the ground state's own method and magnetic order, for a metal or an insulator. They leave out the longitudinal shift, anharmonicity and the rest of the zone, so they can't show that a crystal is stable. Against 15 or more crystals' measurements, r²SCAN's and HSE06's highest frequency was typically 2 or 3% off, more if soft. Our DFT code gives the force constants, or VASP the forces on displaced atoms, from which our own scripts take them. The scripts impose the crystal's symmetry and the acoustic sum rule, and find the modes."}, "notes": ["Our DFT code calculated the vibrations at Γ by perturbation theory in r²SCAN, for the relaxed crystal."], "caution": "Some of these results are doubtful; see the notes after them.", "structure": {"cell": {"a": 11.839}, "sites": [["Cs", "8c", 0.25, 0.25, 0.25], ["Sn", "4a", 0, 0, 0], ["I", "24e", 0.2437, 0, 0]], "relaxed_in": "r²SCAN", "starting_structure": "a measured one from the Crystallography Open Database"}, "values": {"lowest_optical_vibration_at_Γ_in_cm⁻¹": 12, "highest_vibration_at_Γ_without_the_longitudinal_shift_in_cm⁻¹": 158}, "notes_on_the_results": {"notes": ["Optical vibrations at Γ in cm⁻¹, each with the element that has the largest share of its kinetic energy: 12 (×3, 100% I), 35 (×3, 97% Cs), 38 (×3, 76% Cs), 50 (×3, 100% I), 72 (×3, 97% I), 82 (×3, 85% I), 92 (×2, 100% I), 124 (100% I), 158 (×3, 71% Sn). In a polar crystal these are the transverse frequencies.", "The lowest frequency is too near zero to tell whether the crystal would distort, since for such a vibration a real one under 20 cm⁻¹ can't be told from an imaginary one.", "Each element's frequency in cm⁻¹, if one of its atoms moved in every primitive cell, all in step, with the other atoms held, as a root mean square over sites and directions: Cs 35, Sn 137 and I 73. The root mean square of all the frequencies at Γ, with the three acoustic ones as zero, is 77 cm⁻¹."], "on_the_method": {"caveats": ["The lowest frequency is too near zero to tell whether the crystal would distort, since for such a vibration a real one under 20 cm⁻¹ can't be told from an imaginary one."]}}, "run_times": {"this_calculation": ["Our DFT code, r²SCAN DFPT Γ-point phonons with their ground state, 2 runs (9 atoms): 25 s (5×5×5 k-mesh) and 88 s (7×7×7 k-mesh) on 16 vCPUs."]}}